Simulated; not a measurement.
{"formula": "FeCr2TiO6", "space_group": "P1", "property": "electric field gradients and quadrupole couplings", "method": {"name": "r²SCAN+U (U = 2.5 eV on Fe, 1 eV on Cr and 1.4 eV on Ti)", "program": "dft", "known_error": "In our tests on 74 crystals, none a known magnet or with a U, 83 quadrupole couplings lay typically 10% from the measured ones, but small ones can be far off, and in four salts with nearly degenerate d orbitals Fe's Mössbauer splittings were mostly 1.6 to 3 times too large."}, "notes": ["The gradients are for atoms at rest. Vzz is the tensor's principal value of largest size. A coupling is the size of eQVzz/h, for the isotope's tabulated quadrupole moment Q (Stone, IAEA, INDC(NDS)-0833, 2021). A site's number counts its element's sites in the structure's order.", "The gradients are those of the magnetic state, whose order, uneven filling of the orbitals or slight distortion can give a site a gradient or an asymmetry that the structure's symmetry forbids. Where it makes a site's atoms differ, the largest is given. An NQR line leaves out the hyperfine field of that order, which would split it.", "The remaining notes are on the crystal's structure and ground state.", "In our tests on oxides, the gap in r²SCAN with a U missed measured ones by 0.5 eV on average, and was about as often too wide as too narrow.", "r²SCAN+U can choose the wrong magnetic order, or give one to a crystal that really has none.", "With a U, an order of the d orbitals can distort a crystal far more than it really does."], "caution": "Some of these results are doubtful; see the notes after them.", "values": {"sites": {"Fe": {"Vzz_1e21_V_per_m2": 18.9, "asymmetry": 0.04}, "Cr1": {"Vzz_1e21_V_per_m2": -0.8, "asymmetry": 0.26, "isotope": "53Cr", "quadrupole_coupling_size_MHz": 2.89, "highest_NQR_line_MHz": 1.46}, "Cr2": {"Vzz_1e21_V_per_m2": 0.6, "asymmetry": 0.27, "isotope": "53Cr", "quadrupole_coupling_size_MHz": 2.19, "highest_NQR_line_MHz": 1.11}, "Ti": {"Vzz_1e21_V_per_m2": 3.11, "asymmetry": 0.31, "Vzz_axis": "at 69° to its shortest bond (to O)", "isotope": "49Ti", "quadrupole_coupling_size_MHz": 18.5, "highest_NQR_line_MHz": 3.94}, "O1": {"Vzz_1e21_V_per_m2": 4.24, "asymmetry": 0.93, "isotope": "17O", "quadrupole_coupling_size_MHz": 2.62, "highest_NQR_line_MHz": 0.702}, "O2": {"Vzz_1e21_V_per_m2": 3.36, "asymmetry": 0.81, "isotope": "17O", "quadrupole_coupling_size_MHz": 2.08, "highest_NQR_line_MHz": 0.568}, "O3": {"Vzz_1e21_V_per_m2": 3.98, "asymmetry": 0.86, "isotope": "17O", "quadrupole_coupling_size_MHz": 2.46, "highest_NQR_line_MHz": 0.666}, "O4": {"Vzz_1e21_V_per_m2": 3.61, "asymmetry": 0.8, "isotope": "17O", "quadrupole_coupling_size_MHz": 2.23, "highest_NQR_line_MHz": 0.611}, "O5": {"Vzz_1e21_V_per_m2": 3.81, "asymmetry": 0.99, "isotope": "17O", "quadrupole_coupling_size_MHz": 2.36, "highest_NQR_line_MHz": 0.625}, "O6": {"Vzz_1e21_V_per_m2": 3.64, "asymmetry": 0.78, "isotope": "17O", "quadrupole_coupling_size_MHz": 2.25, "highest_NQR_line_MHz": 0.618}}}, "structure": {"cell": {"a": 5.038, "b": 5.055, "c": 5.404, "alpha": 62.57, "beta": 62.73, "gamma": 60.21}, "sites": [["Fe", "1a", 0, 0, 0], ["Cr", "1a", 0.2956, 0.2964, 0.1195], ["Cr", "1a", 0.7942, 0.7945, 0.6225], ["Ti", "1a", 0.4947, 0.4991, 0.5145], ["O", "1a", 0.0928, 0.4162, 0.8236], ["O", "1a", 0.2013, 0.8897, 0.3395], ["O", "1a", 0.417, 0.6742, 0.8289], ["O", "1a", 0.5688, 0.2026, 0.3475], ["O", "1a", 0.678, 0.0886, 0.829], ["O", "1a", 0.8884, 0.5675, 0.3465]], "relaxed_in": "r²SCAN+U (U = 2.5 eV on Fe, 1 eV on Cr and 1.4 eV on Ti)", "starting_structure": "a calculated one from the Alexandria database"}, "ground_state": {"method": "r²SCAN+U", "program": "dft", "energy_above_hull_meV_per_atom": 48, "magnetic_order": "ferrimagnetic"}, "notes_on_the_results": {"notes": ["Where the asymmetry is near 1, Vzz's sign and axis say little.", "The remaining notes are on the crystal's structure and ground state.", "The crystal's structure is within 0.1 Å of space group R3.", "The crystal's relaxation began in space group R3 with 10 atoms in the primitive cell, and didn't keep that symmetry.", "The electrons with a U may settle in several states, and this is the lowest that a search found in this cell."]}, "run_times": {"this_property": ["r²SCAN+U single point with electric field gradients (10 atoms, 448 k-points, spin-polarised): 94 s on 16 vCPUs (AMD EPYC)."]}}